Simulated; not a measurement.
{"material": "amorphous Hf₈₄Ti₁₀Ta₆ oxide", "family": "amorphous high-κ oxides", "design": {"base": "Hf", "second": "Ti", "second_percent": 10, "third": "Ta", "third_percent": 6, "fourth": null, "fourth_percent": 0, "nitrogen": 0}, "nominal_atomic_percent": {"Hf": 27.72, "O": 67.0, "Ta": 1.98, "Ti": 3.3}, "method": "One cell of this glass, which learned potentials quenched from the melt and DFT then relaxed. One cell's values scatter about the glass's. Springs kept the hot anions from pairing. So fast a quench leaves more disorder than a real glass has, and the composition may really crystallise or unmix. VASP then calculated the cells in r²SCAN+rVV10 at one k-point, without spin. A cell counts as relaxed if no force is over 0.15 eV/Å. A learned potential proposes how the ions follow a strain or a field, and directions in which it slides are pinned. That can leave one cell's modulus a fifth too high. The moduli are Voigt's averages, an upper bound. Neighbours are counted within 1.32 times the cation's usual distance to its three nearest anions, and their means are over the cations. The mean bond length averages each kind of bond's median. The formation energy is from the elements' crystals and molecules, whose runs had their own cutoff and k-meshes, with no correction. The electrons' responses are plain r²SCAN's. The spectrum is of independent electrons on a finer mesh, with the empty bands raised by HSE06's shift. Tauc's line is fitted where α is 30,000 to 200,000 per cm, and no gap is given where it ends well below the cells' lowest transitions. The index is at 633 nm, from ε∞ in a finite field, with that spectrum's dispersion.", "check_against_measurements": {"summary": "Against measurements on dense films and bulk glasses of oxides and oxynitrides, this method's mean error, and its root-mean-square error in a change, were: density 1% low and 5% (45 cases); Young's modulus 18% low and 21% (29 cases); index 1% high and 3% (34 cases); dielectric constant κ 3% low and 37% (76 cases); Tauc gap 13% low and 23% (31 cases, and 1 with no value). Over amorphous materials of all sorts, they were 1% high and 2% for 50 bond lengths, and 1% high and 13% for 53 coordination numbers. No formation energy or thermal conductivity was compared.", "properties": {"density": {"bar": "met", "least_change_taken_as_resolved": "12%"}, "Young's modulus": {"bar": "missed, with an error in a change of 21% (23% among films), against a bar of 11% and 64% for predicting no change", "least_change_taken_as_resolved": "26%"}, "refractive index": {"bar": "missed, with an error in a change of 4.1% among films, against a bar of 3.5% and 19% for predicting no change", "least_change_taken_as_resolved": "7%"}, "dielectric constant κ": {"bar": "missed, with an error in a change of 37% (45% among films), against a bar of 15% and 90% for predicting no change", "least_change_taken_as_resolved": "57%"}, "Tauc gap": {"bar": "missed, with an error in a change of 23%, against a bar of 9% and 39% for predicting no change", "least_change_taken_as_resolved": "26%"}, "mean bond length": {"bar": "missed, with an error in a change of 2.7% among films, against a bar of 2% and 22% for predicting no change", "least_change_taken_as_resolved": "4%"}, "mean coordination number": {"bar": "missed, with an error in a change of 13% (15% among films), against a bar of 10% and 69% for predicting no change", "least_change_taken_as_resolved": "17%"}}}, "atoms_in_the_cell": {"Hf": 28, "O": 67, "Ta": 2, "Ti": 3}, "density_g_per_cm3": 8.627, "youngs_modulus_gpa": 127.402, "mean_coordination": 6.182, "mean_bond_length_angstrom": 2.084, "formation_energy_ev_per_atom": -3.635, "static_dielectric_constant": 17.959, "refractive_index": 2.086, "tauc_gap_ev": 4.745, "bulk_modulus_gpa": 112.339, "shear_modulus_gpa": 48.59, "electronic_dielectric_constant": 4.216, "hse06_gap_between_levels_at_gamma_ev": 4.665, "failures": [], "structure_from_the_learned_potential": {"cubic_cell_side_angstrom": 10.805, "positions_angstrom": {"Hf": [[6.217, 0.622, 2.833], [9.182, 1.578, 1.276], [1.684, 9.977, 1.642], [7.169, 8.534, 1.537], [6.905, 6.55, 9.308], [8.265, 1.288, 8.662], [8.962, 1.803, 4.83], [1.409, 2.169, 3.706], [2.759, 5.977, 6.227], [6.902, 3.931, 6.812], [1.219, 6.929, 0.406], [3.501, 2.92, 7.178], [10.733, 4.404, 2.174], [7.561, 4.446, 3.495], [10.5, 4.528, 5.549], [9.648, 9.919, 3.264], [10.51, 6.367, 8.295], [3.259, 2.105, 1.215], [5.685, 7.489, 6.305], [0.851, 0.927, 6.71], [4.18, 7.859, 3.046], [10.435, 9.748, 9.381], [3.874, 10.686, 5.478], [8.83, 7.111, 4.739], [4.764, 5.554, 0.969], [8.755, 4.32, 10.436], [5.763, 2.772, 10.142], [8.52, 9.932, 6.402]], "O": [[3.161, 4.727, 8.162], [5.842, 4.495, 2.491], [4.029, 9.783, 9.171], [10.554, 2.574, 6.087], [10.606, 5.676, 10.337], [1.551, 3.062, 1.775], [9.586, 5.386, 3.84], [0.938, 5.198, 7.008], [7.752, 10.044, 8.284], [1.06, 4.165, 4.118], [10.771, 0.596, 4.617], [7.676, 2.178, 3.116], [3.688, 5.815, 2.709], [3.829, 2.002, 9.804], [10.017, 8.913, 5.232], [7.828, 7.513, 10.766], [3.974, 0.861, 7.348], [5.73, 7.166, 1.813], [9.54, 6.163, 6.382], [7.725, 2.376, 10.782], [1.3, 10.442, 8.614], [3.861, 7.104, 7.431], [10.109, 2.554, 3.124], [8.621, 4.675, 1.65], [2.844, 5.81, 0.108], [5.979, 3.842, 4.977], [8.199, 3.267, 8.386], [0.652, 8.974, 3.119], [9.913, 8.259, 8.231], [3.077, 9.215, 4.16], [9.423, 0.495, 10.193], [7.583, 8.234, 5.97], [2.823, 8.291, 1.541], [6.283, 1.002, 9.127], [9.936, 0.196, 7.575], [2.423, 1.766, 5.491], [0.678, 6.183, 2.076], [8.044, 10.569, 1.907], [7.105, 6.214, 4.418], [5.14, 0.909, 4.421], [1.6, 7.071, 9.022], [6.17, 8.138, 8.302], [1.847, 10.035, 6.161], [1.461, 7.138, 5.235], [2.496, 0.71, 2.705], [3.622, 2.98, 3.187], [10.181, 3.102, 0.417], [6.448, 5.774, 7.295], [5.663, 9.419, 2.837], [5.134, 9.397, 6.205], [2.332, 0.448, 0.16], [4.366, 3.686, 0.503], [7.917, 1.28, 6.563], [6.247, 9.621, 0.044], [5.407, 3.197, 7.961], [8.682, 8.171, 2.908], [6.633, 4.715, 10.365], [1.855, 2.059, 8.077], [8.674, 5.68, 8.864], [4.346, 6.81, 4.909], [8.18, 10.7, 4.507], [4.948, 6.568, 9.954], [5.258, 1.394, 1.278], [3.512, 4.245, 5.606], [8.46, 3.741, 5.364], [10.631, 0.237, 1.839], [0.506, 8.898, 0.183]], "Ta": [[5.941, 9.861, 9.113], [2.932, 0.506, 9.069]], "Ti": [[4.454, 4.381, 3.832], [3.296, 6.256, 9.097], [1.285, 8.842, 4.869]]}}, "structure_relaxed_by_dft": {"cubic_cell_side_angstrom": 10.817, "positions_angstrom": {"Hf": [[6.257, 0.557, 2.985], [9.153, 1.562, 1.247], [1.674, 10.009, 1.623], [7.171, 8.558, 1.492], [6.972, 6.55, 9.306], [8.258, 1.248, 8.64], [8.982, 1.823, 4.816], [1.416, 2.144, 3.682], [2.772, 6.021, 6.231], [6.901, 3.977, 6.763], [1.223, 6.933, 0.397], [3.447, 2.943, 7.125], [10.796, 4.384, 2.174], [7.597, 4.434, 3.461], [10.521, 4.548, 5.539], [9.646, 9.916, 3.249], [10.538, 6.365, 8.288], [3.365, 2.085, 1.228], [5.672, 7.555, 6.367], [0.816, 0.949, 6.738], [4.206, 7.868, 3.045], [10.442, 9.749, 9.383], [3.85, 10.692, 5.557], [8.829, 7.113, 4.713], [4.803, 5.539, 0.961], [8.792, 4.32, 10.471], [5.833, 2.871, 9.94], [8.514, 9.945, 6.369]], "O": [[3.157, 4.741, 8.143], [5.872, 4.515, 2.49], [3.974, 9.822, 9.199], [10.546, 2.599, 6.125], [10.625, 5.672, 10.348], [1.577, 3.04, 1.783], [9.618, 5.393, 3.832], [0.956, 5.202, 6.997], [7.71, 10.06, 8.231], [1.057, 4.143, 4.113], [10.756, 0.613, 4.646], [7.675, 2.187, 3.143], [3.742, 5.824, 2.734], [3.906, 2.003, 9.846], [9.995, 8.931, 5.214], [7.894, 7.513, 10.773], [3.936, 0.901, 7.386], [5.714, 7.2, 1.737], [9.566, 6.194, 6.369], [7.69, 2.389, 0.011], [1.278, 10.492, 8.63], [3.845, 7.142, 7.469], [10.115, 2.549, 3.108], [8.668, 4.667, 1.653], [2.882, 5.844, 0.129], [5.984, 3.828, 4.962], [7.985, 3.235, 8.45], [0.671, 9.019, 3.134], [9.916, 8.247, 8.249], [3.115, 9.2, 4.24], [9.397, 0.469, 10.194], [7.55, 8.264, 5.913], [2.837, 8.336, 1.576], [6.284, 1.007, 9.118], [9.925, 0.166, 7.587], [2.409, 1.776, 5.512], [0.722, 6.176, 2.077], [8.042, 10.568, 1.892], [7.13, 6.189, 4.377], [5.158, 0.892, 4.554], [1.598, 7.056, 9.039], [6.19, 8.129, 8.348], [1.803, 10.071, 6.169], [1.44, 7.147, 5.251], [2.479, 0.68, 2.743], [3.632, 2.973, 3.197], [10.199, 3.07, 0.399], [6.463, 5.814, 7.276], [5.73, 9.361, 2.935], [5.133, 9.489, 6.428], [2.334, 0.491, 0.178], [4.529, 3.635, 0.501], [7.961, 1.282, 6.549], [6.237, 9.607, 10.794], [5.361, 3.238, 7.874], [8.69, 8.174, 2.881], [6.7, 4.773, 10.395], [1.836, 2.098, 8.102], [8.716, 5.624, 8.831], [4.354, 6.887, 4.958], [8.163, 10.729, 4.471], [4.988, 6.486, 9.91], [5.153, 1.197, 1.519], [3.499, 4.292, 5.58], [8.478, 3.762, 5.367], [10.625, 0.233, 1.834], [0.516, 8.91, 0.174]], "Ta": [[5.883, 9.881, 9.054], [2.91, 0.562, 9.107]], "Ti": [[4.478, 4.367, 3.826], [3.318, 6.25, 9.108], [1.302, 8.858, 4.871]]}}, "run_times": ["melt and quench on the learned potential PET-MAD-S 1.6 (with VASP's single points, to correct its pressure), 6 runs (100 atoms): 5,341 to 12,214 s each on 4 vCPUs (AMD EPYC, Intel Xeon).", "r²SCAN+rVV10 relaxation in VASP, 6 runs (100 atoms): 528 to 2,968 s each on 16 vCPUs (AMD EPYC, Intel Xeon).", "r²SCAN response to a field in VASP, 4 runs (100 atoms): 923 to 1,735 s each on 16 vCPUs (AMD EPYC, Intel Xeon).", "r²SCAN+rVV10 force constants in VASP, 4 runs (100 atoms): 644 to 1,029 s each on 16 vCPUs (AMD EPYC, Intel Xeon).", "r²SCAN+rVV10 elastic constants in VASP, 6 runs (100 atoms): 913 to 1,662 s each on 16 vCPUs (AMD EPYC, Intel Xeon).", "HSE06 levels in VASP, 4 runs (100 atoms): 269 to 381 s each on 16 vCPUs (AMD EPYC, Intel Xeon).", "r²SCAN optical spectrum in VASP, 4 runs (100 atoms): 681 to 1,308 s each on 16 vCPUs (AMD EPYC)."]}